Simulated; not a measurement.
{"formula": "SrPd2AlSn", "space_group": "P4/nmm", "property": "Mössbauer parameters", "of": {"nucleus": "119Sn"}, "method": {"name": "r²SCAN", "program": "dft", "known_error": "In our tests its isomer shifts missed 27 measured ones by 0.12 mm/s on average, and its splittings were typically a quarter off, and too large for tin(II)."}, "notes": ["The parameters are for atoms at rest. Velocities are for the γ ray of 23.87 keV. The splitting has the sign of eQVzz, for the excited level's tabulated quadrupole moment Q of −132 mb (Stone, IAEA, INDC(NDS)-0833, 2021).", "The isomer shift is against CaSnO₃ or SnO₂, from the density at the nucleus by a straight line that is fitted to the measured shifts of 27 sites. How well it ranks similar crystals hasn't been tested.", "Spin–orbit coupling is left out, which can move the gradients at and beside Sn. In our tests it moved some heavy elements' by next to nothing, and Bi's in Bi₂Se₃ by over half."], "structure": {"origin_choice": 2, "cell": {"a": 4.531, "c": 10.577}, "sites": [["Sr", "2c", 0.25, 0.25, 0.2495], ["Pd", "2a", 0.75, 0.25, 0], ["Pd", "2c", 0.25, 0.25, 0.6103], ["Al", "2b", 0.75, 0.25, 0.5], ["Sn", "2c", 0.25, 0.25, 0.8663]], "relaxed_in": "r²SCAN", "starting_structure": "a calculated one from the Open Quantum Materials Database"}, "values": {"sites": {"Sn": {"isomer_shift_mm_per_s": 1.84, "quadrupole_splitting_mm_per_s": -0.16, "Vzz_1e21_V_per_m2": 1.87, "asymmetry": 0, "Vzz_axis": "along c (towards a neighbouring Pd)"}}}, "ground_state": {"method": "r²SCAN", "program": "dft", "energy_above_hull_meV_per_atom": 108, "magnetic_order": "none"}, "notes_on_the_results": {"notes": ["At Sn, a coarser mesh of k-points changes the quadrupole splitting by 0.01 mm/s.", "By Löwdin's projections, Sn's valence shell holds 1.35 s and 2.81 p electrons, of which the p orbital along the axis of Vzz holds 0.90 electrons, and the two across it 0.96 each on average. These counts move charge from anions to cations, so they compare only between sites with like neighbours, and to about 0.03 electron. In our tests an imbalance of under 0.2 electron followed the gradient poorly. In a few test crystals an s electron was worth about +3.6 mm/s of shift, and a p electron −0.4."]}, "run_times": {"this_property": ["r²SCAN single point with electric field gradients (10 atoms, 1,800 k-points): 17 s on 16 vCPUs (AMD EPYC).", "r²SCAN single point with electric field gradients (10 atoms, 864 k-points): 46 s on 4 vCPUs (Intel Xeon).", "r²SCAN single point (10 atoms, 384 k-points): 17 s on 4 vCPUs (AMD EPYC).", "Together these used 8.7 vCPU-minutes."]}}